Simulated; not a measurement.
{"formula": "LaBiO2S", "space_group": "P3m1", "property": "electric field gradients and quadrupole couplings", "method": {"name": "r²SCAN", "program": "dft", "known_error": "In our tests on 74 crystals, 83 quadrupole couplings of various elements lay typically 10% from the measured ones, and within 25% four times in five, though small ones can be far off."}, "notes": ["The gradients are for atoms at rest. Vzz is the tensor's principal value of largest size. A coupling is the size of eQVzz/h, for the isotope's tabulated quadrupole moment Q (Stone, IAEA, INDC(NDS)-0833, 2021, and for Bi arXiv:2503.19488). A site's number counts its element's sites in the structure's order. The gradients are calculated with harder PAW data than usual, which can change the gradients at elements other than Bi by about a tenth.", "Spin–orbit coupling is left out, which can move the gradients at and beside Bi. In our tests it moved some heavy elements' by next to nothing, and Bi's in Bi₂Se₃ by over half.", "The remaining notes are on the crystal's structure and ground state.", "Without spin–orbit coupling, the gap in r²SCAN of a compound of Pb, Bi or Po can be far wider than the real one, as it is in PbTe and Bi₂Te₃.", "With spin–orbit coupling a gap in r²SCAN is usually too narrow, so it needn't be nearer the real one than the gap without."], "structure": {"cell": {"a": 4.018, "c": 6.871}, "sites": [["La", "1a", 0, 0, 0], ["Bi", "1b", "1/3", "2/3", 0.4392], ["O", "1a", 0, 0, 0.3504], ["O", "1b", "1/3", "2/3", 0.1002], ["S", "1c", "2/3", "1/3", 0.7193]], "relaxed_in": "r²SCAN", "starting_structure": "a calculated one from the Open Quantum Materials Database"}, "values": {"sites": {"La": {"Vzz_1e21_V_per_m2": -1.88, "asymmetry": 0.0, "isotope": "139La", "quadrupole_coupling_size_MHz": 9.36, "highest_NQR_line_MHz": 2.01}, "Bi": {"Vzz_1e21_V_per_m2": -7.45, "asymmetry": 0.0, "Vzz_axis": "along c (towards a neighbouring O)", "isotope": "209Bi", "quadrupole_coupling_size_MHz": 76.1, "highest_NQR_line_MHz": 12.7}, "O1": {"Vzz_1e21_V_per_m2": -6.07, "asymmetry": 0.0, "isotope": "17O", "quadrupole_coupling_size_MHz": 3.76, "highest_NQR_line_MHz": 1.13}, "O2": {"Vzz_1e21_V_per_m2": 3.15, "asymmetry": 0.0, "isotope": "17O", "quadrupole_coupling_size_MHz": 1.95, "highest_NQR_line_MHz": 0.584}, "S": {"Vzz_1e21_V_per_m2": 1.84, "asymmetry": 0.0, "isotope": "33S", "quadrupole_coupling_size_MHz": 3.09, "highest_NQR_line_MHz": 1.55}}}, "ground_state": {"method": "r²SCAN", "program": "dft", "energy_above_hull_meV_per_atom": 55, "magnetic_order": "none"}, "notes_on_the_results": {"notes": ["By Löwdin's projections, Bi's p orbital along the axis of Vzz holds 0.58 electrons, and the two across it 0.57 each on average. These counts move charge from anions to cations, so they compare only between sites with like neighbours, and to about 0.03 electron. In our tests an imbalance of under 0.2 electron followed the gradient poorly."]}, "run_times": {"this_property": ["r²SCAN single point with electric field gradients (5 atoms, 450 k-points, 800 eV cutoff): 22 s on 4 vCPUs (AMD EPYC).", "r²SCAN single point (5 atoms, 450 k-points): 7 s on 4 vCPUs (AMD EPYC).", "Together these used 1.9 vCPU-minutes."]}}